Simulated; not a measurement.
{"formula": "Ni14SnSb", "space_group": "P4/mmm", "property": "Mössbauer parameters", "of": {"nucleus": "121Sb"}, "method": {"name": "r²SCAN", "program": "dft", "known_error": "In our tests its isomer shifts missed 16 measured ones by 0.5 mm/s on average, and its quadrupole couplings missed 83 measured ones of various elements, three of them Sb's, by 10% in the median."}, "notes": ["The parameters are for atoms at rest. Velocities are for the γ ray of 37.13 keV. The coupling is eQVzz, for the ground level's tabulated quadrupole moment Q of −543 mb (Stone, IAEA, INDC(NDS)-0833, 2021).", "The hyperfine field rests on the calculated magnetic order, leaves out its orbital and dipolar parts, and isn't given as a value. At Sb in Pd₂MnSb it was 15% too large (Phys. Rev. C 13, OSTI 7362589).", "The isomer shift is against InSb, from the density at the nucleus by a straight line that is fitted to the measured shifts of 16 sites. In our tests that line put InSb itself at +0.47 mm/s, and not at zero. How well it ranks similar crystals hasn't been tested.", "Spin–orbit coupling is left out, which can move the gradients at and beside Sn and Sb. In our tests it moved some heavy elements' by next to nothing, and Bi's in Bi₂Se₃ by over half.", "The gradients are those of the magnetic state, whose order, uneven filling of the orbitals or slight distortion can give a site a gradient or an asymmetry that the structure's symmetry forbids.", "The remaining notes are on the crystal's structure and ground state.", "r²SCAN can give a metal moments that are too large, or that the real one lacks, and can choose the wrong order."], "caution": "The crystal's structure or ground state is in some doubt; see the notes after the results.", "structure": {"cell": {"a": 5.104, "c": 7.118}, "sites": [["Ni", "1a", 0, 0, 0], ["Ni", "1c", 0.5, 0.5, 0], ["Ni", "2e", 0, 0.5, 0.5], ["Ni", "2f", 0, 0.5, 0], ["Ni", "8r", 0.2504, 0.2504, 0.2324], ["Sn", "1b", 0, 0, 0.5], ["Sb", "1d", 0.5, 0.5, 0.5]], "relaxed_in": "r²SCAN", "starting_structure": "a calculated one from the Alexandria database"}, "values": {"sites": {"Sb": {"isomer_shift_mm_per_s": 3.02, "quadrupole_coupling_mm_per_s": -1.24, "Vzz_1e21_V_per_m2": 2.82, "asymmetry": 0, "Vzz_axis": "along c", "contact_hyperfine_field_T": null}}}, "ground_state": {"method": "r²SCAN", "program": "dft", "energy_above_hull_meV_per_atom": 50, "magnetic_order": "antiferromagnetic", "kind_of_order_is_decided_in_this_method": false}, "notes_on_the_results": {"notes": ["At Sb the calculation gives a contact hyperfine field of zero.", "By Löwdin's projections, Sb's valence shell holds 1.60 s and 3.64 p electrons, of which the p orbital along the axis of Vzz holds 1.23 electrons, and the two across it 1.21 each on average. These counts move charge from anions to cations, so they compare only between sites with like neighbours, and to about 0.03 electron. In our tests an imbalance of under 0.2 electron followed the gradient poorly. In a few test crystals an s electron was worth about −19 mm/s of shift, and a p electron +1.", "The remaining notes are on the crystal's structure and ground state.", "The magnetic order is undecided, since the lowest states are too close to rank with confidence."]}, "run_times": {"this_property": ["r²SCAN single point with electric field gradients, 2 runs (32 atoms, spin-polarised): 1.7 min (128 k-points) and 1.9 min (294 k-points) on 16 vCPUs (Intel Xeon).", "r²SCAN single point (32 atoms, 588 k-points, spin-polarised): 3.8 min on 16 vCPUs (Intel Xeon).", "Together these used 2.0 vCPU-hours."]}}